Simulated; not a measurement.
{"formula": "Y(SeO3)Cl", "space_group": "Pnma", "property": "Bader charges", "method": {"name": "r²SCAN, with Bader's analysis of the density", "program": "our DFT code", "known_error": "In our tests on over 100 crystals, our DFT code's and VASP's mean charges of an element differed by 0.01 e in the median, and by about 0.3 e at most, in perchlorates, where our DFT code's match a calculation with all the electrons."}, "notes": ["A Bader charge is not an oxidation state: in a salt it's usually smaller, and in an alloy it also counts how the atoms share the space.", "Our own script averages the atoms' charges, and gives any maximum of the density on a bond between two like atoms of a non-metal or metalloid to those atoms.", "The remaining notes are on the crystal's structure and ground state.", "The gap in r²SCAN is typically 20 to 30% too narrow, by our tests."], "structure": {"cell": {"a": 7.295, "b": 6.941, "c": 8.801}, "sites": [["Y", "4c", 0.1045, 0.25, 0.0387], ["Se", "4c", 0.2116, 0.25, 0.6327], ["Cl", "4c", 0.4374, 0.25, 0.1844], ["O", "4c", 0.2512, 0.25, 0.8199], ["O", "8d", 0.1409, 0.573, 0.0693]], "relaxed_in": "r²SCAN", "starting_structure": "a calculated one from the Materials Project"}, "values": {"mean_charges_e": {"Y": 2.3, "Se": 2.14, "Cl": -0.78, "O": -1.22}, "mean_basin_volumes_Å3": {"Y": 12.7, "Se": 16.5, "Cl": 33.8, "O": 16.1}}, "ground_state": {"method": "r²SCAN", "program": "our DFT code", "energy_above_hull_meV_per_atom": 0, "magnetic_order": "none"}, "run_times": {"this_property": ["Our DFT code, r²SCAN single point with Bader charges (24 atoms, 96 k-points): 16 s on 16 vCPUs (Intel Xeon)."]}}